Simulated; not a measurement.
{"fragment": "H2", "formula": "H2", "covered_by": "Cl*, 7 in the cell, or 7.7 a nm²", "face": "CoAl(110)", "about": "Part of a network of reactions for the thermal atomic layer deposition of CoAl on itself. The slab was cut from the crystal at rev-vdW-DF2's lattice (a = 2.839 Å), and is 6.2 Å thick, with its lowest 50% of atoms held and Al and Co outermost. It's the face that NiAl and RhAl have lowest in rev-vdW-DF2, and its surface energy is 5% above that of CoAl's own lowest, (210), at the middle of the film's range of chemical potentials. In rev-vdW-DF2's tests of this slab with Cl, CO and an adatom, a finer k-mesh than the energies' moved an energy of adsorption by up to 0.02 eV (0.8%), a wider cell (where the site was the same) by 0.006 eV (0.3%), and more held layers by 0.04 eV (1.9%), where the percentages are of those energies' mean size. The clean slab has no moment in rev-vdW-DF2, but r²SCAN+rVV10 has a magnetic state that is 41 meV an atom lower, which isn't used.", "method": "Plane-wave PAW DFT in our DFT code. rev-vdW-DF2 made the structures and vibrations, from starts that learned potentials proposed, and r²SCAN+rVV10, optB88-vdW and RPBE are single points on those structures. optB88-vdW is close kin to rev-vdW-DF2, so their agreement shows little. RPBE has no dispersion, so it binds large fragments too weakly, to the slab and to each other. A star marks what is adsorbed. Energies are electronic, with no zero-point energy unless they say so. PET-MAD ran with D3 dispersion. The slab is Al32Co32, with its lowest 32 atoms held, in a cell of 0.91 nm² by 25 Å, with a dipole correction. Its k-mesh is 2×2 shifted for structures and 3×3 shifted for energies, which are extrapolated from a Gaussian smearing of 0.2 eV. Each energy had a search for lower electronic states. rev-vdW-DF2's also tested for a magnet, and the other methods have spin only where it found one. In a bond or a structure the slab's atoms are marked (s) and the layer's (l), and z is from the slab's highest atom under the layer alone. Atoms count as bonded within 1.22 times the sum of their covalent radii plus 0.1 Å, and hollows of different stacking aren't told apart. Wavenumbers are with the slab held still, so by the reduced mass the stretch of a bond to one of its atoms is too low, by up to about half where that atom is much the lighter. The layer is held still too, so the stretch of a heavy atom's bond to one of its light atoms can be several times too low. The layer's copies are spectators, and whatever the equation names is added to them. Every structure has that same count, which stay whole on the slab but are arranged anew, and its energy is taken against the layer alone, as its own search arranged it, which needn't be the lowest way. What is added can squeeze the spectators into the rest of a small cell, which can cost more than on a wide face at this coverage. Only a metal atom that is added, bare or in a complex, may bond to spectators, and not if one of its ligands is their like. Any other bond to one counts as another species, and so as another step. Whether such a layer would form, or last at a process's temperature, isn't tested here.", "the_layer_alone_in_rev-vdW-DF2": {"copies_by_their_bonds": {"Cl to 2 Al and 1 Co": 6, "Cl to 1 Al and 2 Co": 1}}, "known_errors": ["Against 9 binding energies of H, O and small molecules on Ru, Rh and Ir, derived from measurements, the mean absolute error was 0.33 eV (29% of the mean size) in rev-vdW-DF2, 0.49 (43%) in r²SCAN+rVV10, 0.33 (29%) in optB88-vdW and 0.29 (25%) in RPBE. In rev-vdW-DF2, all of them were too strong. RPBE's error is mostly that of NH₃ and two alkanes, which it binds too weakly or not at all. In rev-vdW-DF2, 7 differences between them of over 0.2 eV (0.61 on average) were 25% off, and 100% had the right sign. So rev-vdW-DF2 missed our pass mark (0.2 eV and 25%, with differences under 50% off and 85% right in sign). Trends between faces are barely tested. No measured case had a halogen, a precursor or a large ligand, or was on Mo or a compound.", "That check is of clean faces. Among spectators only two values were checked, water's binding among O on Ru and CO's barrier to burning among O on Rh (with 0.44 of a layer, against the measured 0.5), and the mean absolute error was 0.18 eV (20% of the mean size) in rev-vdW-DF2, 0.33 (37%) in r²SCAN+rVV10, 0.18 (21%) in optB88-vdW and 0.27 (30%) in RPBE. These are too few for a pass.", "A lower arrangement may exist. A fragment that is no step's reactant has seldom had such a start.", "Of 161 random states and tops on covered faces, a search twice as long from another seed found one lower by over 0.1 eV for 29 (18%), by 1.12 eV at most, and only a higher one for 25. It found one for 1 of the 2 that had none.", "In 14 random cases with no spin in the narrower cells, VASP's r²SCAN+rVV10 gave the saddles' heights over their two ends within 0.008 eV of this program's on average (1.0% of their mean size), and 0.04 eV at worst."], "search": "The learned potential PET-MAD relaxed 56 starts, and then 32 changes to the lowest. The starts brought the free molecule down onto the layer or into a hole in it, or took its poses from the clean face, so a lower form may lie behind a barrier. Some were set aside, as it broke up (17 starts). Another learned potential relaxed the lowest again. DFT relaxed 5 of the proposed structures.", "reaction": "H2(g) → H2*", "its_energy_eV": {"covered": {"rev-vdW-DF2": -0.07, "r²SCAN+rVV10": -0.06, "optB88-vdW": -0.09, "RPBE": 0.03, "range": "0.12 eV, of values near zero (0.03 eV without RPBE)", "signs": "too near zero to tell"}}, "in_rev-vdW-DF2": {"bonded": "it lies clear of the slab", "bonds_to_the_slab_Å": "none, and the nearest contact is 3.92 Å", "own_bonds_Å": {"H1–H2": 0.75}, "bader_charge_e": -0.0, "bader_charges_e": {"H1": -0.0, "H2": -0.0}, "work_function_eV": {"the_layer_alone": 5.37, "with_it": 5.36}, "wavenumbers_cm-1": "75i 54 137 162 165 4278", "to_the_nearest_spectators_Å": ["H1–Cl(l) 3.32", "H2–Cl(l) 3.37", "H2–Cl(l) 3.38"], "structure_Å": "H1 0.00 0.00 3.70; H2 -0.38 0.65 3.65; Cl(l) 2.57 0.40 1.63; Cl(l) 0.53 3.29 1.75; Cl(l) -2.72 2.19 1.77"}, "notes": ["So that value says nothing of the layer's effect, and isn't given."], "doubts": ["Some of these results are doubtful; see the notes after them."], "notes_on_the_results": {"doubts": ["On PET-MAD 17 of 56 starts of H2* broke up, so it may split where it reaches the slab, as most of those starts put it in a ready hole in the layer. Its state is only the lowest that stayed whole."]}, "run_times": ["a search for a fragment's layers with the learned potential PET-MAD (80 atoms): 1,915 s on 16 vCPUs (AMD EPYC).", "anneals by molecular dynamics, and relaxations with a learned potential, and not DFT (71 atoms): 99 s on one shared H100.", "relaxations with a learned potential, and not DFT, 2 runs (71 to 73 atoms): 1 s each on one shared H100.", "rev-vdW-DF2 relaxation of a slab in our DFT code, 10 runs (71 to 73 atoms): 44 to 327 s each on 16 vCPUs (AMD EPYC, Intel Xeon).", "rev-vdW-DF2 single point on a slab in our DFT code, with a search for lower electronic states, 4 runs (71 to 73 atoms): 17 to 1,023 s each on 16 vCPUs (AMD EPYC, Intel Xeon).", "a search for a fragment's poses with the learned potential PET-MAD (66 atoms): 167 s on 16 vCPUs (AMD EPYC).", "a search for a fragment's poses among spectators with the learned potential PET-MAD (73 atoms): 229 s on 16 vCPUs (Intel Xeon).", "r²SCAN+rVV10 single point on a slab in our DFT code, with a search for lower electronic states, 2 runs (71 to 73 atoms): 170 to 205 s each on 16 vCPUs (AMD EPYC, Intel Xeon).", "optB88-vdW single point on a slab in our DFT code, with a search for lower electronic states, 2 runs (71 to 73 atoms): 42 to 46 s each on 16 vCPUs (AMD EPYC, Intel Xeon).", "RPBE single point on a slab in our DFT code, with a search for lower electronic states, 2 runs (71 to 73 atoms): 19 to 21 s each on 16 vCPUs (AMD EPYC).", "rev-vdW-DF2 force constants of an adsorbate by finite differences in our DFT code (73 atoms): 377 s on 16 vCPUs (Intel Xeon)."]}